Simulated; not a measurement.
{"formula": "Ag2Au6Ge", "space_group": "Cmmm", "property": "band gap", "method": {"name": "HSE06, without phonons or spin–orbit coupling", "program": "dft", "known_error": "In our tests HSE06 closed several narrow gaps, of up to 0.3 eV, and an optical one of 0.75 eV. A zero can also be false where the real crystal has a lower symmetry."}, "values": {"band_gap_eV": 0.0, "band_gap_with_spin_orbit_eV": null}, "structure": {"cell": {"a": 8.004, "b": 14.16, "c": 2.842}, "sites": [["Ag", "4i", 0, 0.1843, 0], ["Au", "4g", 0.1713, 0, 0], ["Au", "8q", 0.1799, 0.3393, 0.5], ["Ge", "2c", 0.5, 0, 0.5]], "relaxed_in": "r²SCAN", "starting_structure": "a calculated one from the Alexandria database"}, "ground_state": {"method": "r²SCAN", "program": "dft", "energy_above_hull_meV_per_atom": 87, "band_gap_eV": 0.0, "band_gap_with_spin_orbit_eV": 0.0, "magnetic_order": "none"}, "notes_on_the_results": {"notes": ["HSE06 with spin–orbit coupling wasn't run, since so plain a metal would have no gap with it either.", "The remaining notes are on the crystal's structure and ground state.", "The crystal's relaxation began in space group C2/m with 9 atoms in the primitive cell, and ended within 0.03 Å of the higher symmetry of space group Cmmm."]}, "run_times": {"this_property": ["HSE06 single point with band energies (9 atoms, 112 k-points, bands at 9 k-points): 35 s on 16 vCPUs (Intel Xeon)."]}}